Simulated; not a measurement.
{"formula": "Ti2TaPt", "space_group": "P4_2/mmc", "property": "orbital make-up of the electronic states", "method": {"name": "r²SCAN, with Löwdin's projections of the states", "program": "our DFT code", "known_error": "In our tests on 61 crystals, our DFT code and VASP agreed within 0.05 eV on a centre and 1 point on a share nine times in ten, but another choice of orbitals often changes a share by 10 to 60% of itself, and typically moves a centre by 0.1 eV, or by 0.3 for an early metal's d and 0.7 for a metal's p."}, "notes": ["Our DFT code projects the states on free atoms' orbitals, made orthogonal by Löwdin's method, and our own script averages over energy, so counts and shares are approximate.", "A shell's centre is the mean energy of the middle 80% of its filled states, over all its element's atoms, and its marks are the means around their 10% and 90% points. Its count includes its share of the bonds, so a formally empty shell has one too.", "Energies are from the Fermi level, and states are counted down to −12 eV, or −17 for Ti 3d and Ta 5d. A shell may have gaps between its marks, so its centre is a mean and needn't be a level. Weight in a distant band can pull a mark far out, and the centre too.", "Densities of states are of both spins, and are converged to about 5%, except beside narrow peaks and in dips. Those at the Fermi level are averaged over about 0.1 eV, so beside a steep edge they take in its tail.", "The rest of the states lies in shells that aren't named, such as most elements' outer s, or in no orbital, as between the atoms. Most metals' empty p shells aren't projected on, so their neighbours' counts and shares take in part of that weight.", "These states are calculated without spin–orbit coupling, which would split Pt 5d and Ta 5d."], "caution": "The crystal's structure or ground state is in some doubt; see the notes after the results.", "structure": {"cell": {"a": 5.05, "c": 5.125}, "sites": [["Ti", "4j", 0.2505, 0, 0], ["Ta", "2f", 0.5, 0.5, 0.25], ["Pt", "2c", 0, 0.5, 0]], "relaxed_in": "r²SCAN", "starting_structure": "a calculated one from the Open Quantum Materials Database"}, "values": {"filled_shells": {"Ti 3d": {"electrons_per_atom": 2.9, "centre_eV": -1.45, "lower_mark_eV": -4.5, "upper_mark_eV": -0.3}, "Ta 5d": {"electrons_per_atom": 4.1, "centre_eV": -2.25, "lower_mark_eV": -5.0, "upper_mark_eV": -0.6}, "Pt 5d": {"electrons_per_atom": 8.8, "centre_eV": -4.3, "lower_mark_eV": -5.0, "upper_mark_eV": -2.7}}, "states_at_the_fermi_level_per_eV_per_atom": 0.67, "mean_states_per_eV_per_atom_in_ranges_from_the_fermi_level": {"−1.5 to 0 eV": 1.19, "−0.3 to 0 eV": 0.63, "0 to 0.3 eV": 0.6, "0 to 1.5 eV": 0.99}, "shares_at_the_fermi_level_percent": {"Ti 3d": 61, "Ta 5d": 18, "Pt 5d": 8, "the rest": 13}, "states_at_the_fermi_level_per_eV_per_atom_of_its_element": {"Ti 3d": 0.82, "Ta 5d": 0.47, "Pt 5d": 0.22}}, "ground_state": {"method": "r²SCAN", "program": "our DFT code", "energy_above_hull_meV_per_atom": 0, "magnetic_order": "antiferromagnetic"}, "notes_on_the_results": {"notes": ["Within 1.5 eV of the Fermi level the density of states, per eV and atom and averaged over about 0.1 eV, is highest (1.72) at +0.85 eV. Within 1.5 eV of the Fermi level it is lowest (0.55) at +0.25 eV.", "The remaining notes are on the crystal's structure and ground state.", "Only some starts reach its moments, and DFT often gives such a metal moments that the real one lacks, so this one's may not be real."]}, "run_times": {"this_property": ["Our DFT code, r²SCAN single point with density of states (16 atoms, 175 k-points, 1,053-point k-mesh for the density of states, spin-polarised): 43 s on 16 vCPUs (AMD EPYC)."]}}